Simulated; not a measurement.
{"material": "amorphous Zr₈₆Sc₈Hf₆ oxynitride with 13% N", "family": "amorphous high-κ oxides", "design": {"base": "Zr", "second": "Sc", "second_percent": 8, "third": "Hf", "third_percent": 6, "fourth": null, "fourth_percent": 0, "nitrogen": 13}, "nominal_atomic_percent": {"Hf": 2.11, "N": 8.42, "O": 56.37, "Sc": 2.82, "Zr": 30.28}, "method": "One cell of this glass, which learned potentials quenched from the melt and DFT then relaxed. One cell's values scatter about the glass's. Springs kept the hot anions from pairing. So fast a quench leaves more disorder than a real glass has, and the composition may really crystallise or unmix. VASP then calculated the cells in r²SCAN+rVV10 at one k-point, without spin. A cell counts as relaxed if no force is over 0.15 eV/Å. A learned potential proposes how the ions follow a strain or a field, and directions in which it slides are pinned. That can leave one cell's modulus a fifth too high. The moduli are Voigt's averages, an upper bound. Neighbours are counted within 1.32 times the cation's usual distance to its three nearest anions, and their means are over the cations. The mean bond length averages each kind of bond's median. The formation energy is from the elements' crystals and molecules, whose runs had their own cutoff and k-meshes, with no correction. The electrons' responses are plain r²SCAN's. The spectrum is of independent electrons on a finer mesh, with the empty bands raised by HSE06's shift. Tauc's line is fitted where α is 30,000 to 200,000 per cm, and no gap is given where it ends well below the cells' lowest transitions. The index is at 633 nm, from ε∞ in a finite field, with that spectrum's dispersion.", "check_against_measurements": {"summary": "Against measurements on dense films and bulk glasses of oxides and oxynitrides, this method's mean error, and its root-mean-square error in a change, were: density 1% low and 5% (45 cases); Young's modulus 18% low and 21% (29 cases); index 1% high and 3% (34 cases); dielectric constant κ 3% low and 37% (76 cases); Tauc gap 13% low and 23% (31 cases, and 1 with no value). Over amorphous materials of all sorts, they were 1% high and 2% for 50 bond lengths, and 1% high and 13% for 53 coordination numbers. No formation energy or thermal conductivity was compared.", "properties": {"density": {"bar": "met", "least_change_taken_as_resolved": "12%"}, "Young's modulus": {"bar": "missed, with an error in a change of 21% (23% among films), against a bar of 11% and 64% for predicting no change", "least_change_taken_as_resolved": "26%"}, "refractive index": {"bar": "missed, with an error in a change of 4.1% among films, against a bar of 3.5% and 19% for predicting no change", "least_change_taken_as_resolved": "7%"}, "dielectric constant κ": {"bar": "missed, with an error in a change of 37% (45% among films), against a bar of 15% and 90% for predicting no change", "least_change_taken_as_resolved": "57%"}, "Tauc gap": {"bar": "missed, with an error in a change of 23%, against a bar of 9% and 39% for predicting no change", "least_change_taken_as_resolved": "26%"}, "mean bond length": {"bar": "missed, with an error in a change of 2.7% among films, against a bar of 2% and 22% for predicting no change", "least_change_taken_as_resolved": "4%"}, "mean coordination number": {"bar": "missed, with an error in a change of 13% (15% among films), against a bar of 10% and 69% for predicting no change", "least_change_taken_as_resolved": "17%"}}}, "known_limit": "In the comparison with measurements, five of nine films with much La or Zr had a calculated κ of 1.6 to 1.8 times the measured one, though two of LaLuO₃ had a third too little. So a rise in κ that comes from adding either may not be real.", "atoms_in_the_cell": {"Hf": 2, "N": 9, "O": 57, "Sc": 3, "Zr": 31}, "density_g_per_cm3": 5.679, "youngs_modulus_gpa": 147.425, "mean_coordination": 6.333, "mean_bond_length_angstrom": 2.129, "formation_energy_ev_per_atom": -3.393, "static_dielectric_constant": 24.882, "refractive_index": 2.301, "tauc_gap_ev": 4.022, "bulk_modulus_gpa": 123.116, "shear_modulus_gpa": 56.684, "electronic_dielectric_constant": 5.056, "hse06_gap_between_levels_at_gamma_ev": 3.887, "failures": [], "structure_from_the_learned_potential": {"cubic_cell_side_angstrom": 10.87, "positions_angstrom": {"Hf": [[1.158, 4.231, 1.034], [7.401, 1.243, 6.355]], "N": [[6.309, 8.027, 2.48], [6.742, 0.119, 2.321], [3.646, 3.654, 5.28], [7.813, 2.201, 8.167], [2.748, 3.331, 7.83], [9.432, 9.931, 2.818], [6.391, 3.017, 2.659], [6.106, 8.555, 5.214], [10.064, 1.112, 10.569]], "O": [[10.413, 7.201, 10.09], [8.762, 9.421, 0.242], [4.824, 6.39, 0.077], [9.549, 9.371, 8.644], [1.446, 9.188, 8.644], [3.667, 9.922, 7.753], [7.923, 2.497, 0.212], [3.124, 4.392, 0.023], [3.879, 10.181, 1.309], [10.003, 4.3, 0.664], [0.702, 0.676, 7.69], [1.23, 4.483, 3.151], [1.826, 2.449, 1.661], [3.952, 3.406, 2.669], [9.437, 7.729, 6.692], [7.037, 0.226, 10.273], [7.077, 10.463, 7.666], [0.983, 3.232, 10.084], [6.267, 3.018, 5.958], [0.165, 6.462, 4.33], [4.763, 2.253, 0.328], [2.247, 0.751, 10.085], [8.489, 7.686, 4.286], [5.202, 5.618, 2.729], [6.84, 5.481, 7.345], [0.964, 8.456, 3.066], [1.074, 8.15, 6.316], [3.505, 7.907, 2.621], [7.401, 7.269, 10.072], [5.467, 0.571, 5.933], [0.157, 10.291, 5.314], [2.94, 8.142, 10.642], [3.203, 6.365, 4.872], [3.73, 0.884, 3.483], [0.499, 2.506, 4.779], [1.658, 6.191, 1.163], [4.047, 6.092, 8.287], [5.279, 9.221, 10.039], [0.75, 9.895, 0.476], [1.171, 0.463, 3.143], [9.213, 6.969, 1.719], [8.699, 4.773, 9.157], [5.86, 4.174, 9.861], [2.54, 1.209, 5.924], [4.66, 1.685, 8.624], [7.324, 5.152, 1.134], [9.06, 5.294, 5.935], [8.875, 4.731, 3.356], [10.243, 3.216, 7.812], [9.619, 1.762, 2.372], [8.283, 10.756, 5.092], [6.458, 5.918, 4.717], [6.523, 8.006, 7.814], [3.174, 9.444, 4.956], [8.919, 2.378, 5.451], [0.994, 4.632, 6.172], [1.508, 6.194, 8.409]], "Sc": [[0.596, 0.963, 1.234], [5.963, 6.107, 9.048], [8.324, 3.41, 1.974]], "Zr": [[7.516, 9.283, 9.367], [9.765, 2.986, 9.79], [7.536, 7.05, 6.189], [0.041, 10.606, 9.38], [4.235, 2.16, 6.601], [3.289, 9.895, 9.799], [8.343, 0.414, 1.007], [10.402, 8.355, 4.878], [5.212, 4.38, 1.016], [10.401, 4.502, 4.652], [1.864, 6.541, 3.213], [9.967, 0.849, 4.231], [8.889, 6.074, 10.707], [3.06, 2.593, 9.77], [2.839, 6.285, 9.975], [2.424, 2.474, 3.732], [4.904, 7.346, 4.084], [2.786, 5.213, 6.729], [5.426, 4.031, 4.183], [1.022, 2.574, 6.889], [7.409, 9.551, 3.602], [4.903, 8.284, 0.969], [5.47, 9.596, 6.832], [10.288, 8.688, 1.455], [0.066, 7.671, 8.143], [7.562, 6.329, 2.828], [1.886, 10.046, 6.546], [2.679, 9.93, 3.086], [8.227, 4.008, 7.22], [5.146, 1.366, 2.127], [6.447, 2.128, 9.634]]}}, "structure_relaxed_by_dft": {"cubic_cell_side_angstrom": 10.841, "positions_angstrom": {"Hf": [[1.13, 4.237, 1.035], [7.403, 1.212, 6.34]], "N": [[6.271, 8.032, 2.496], [6.759, 0.155, 2.342], [3.629, 3.607, 5.255], [7.851, 2.161, 8.166], [2.736, 3.304, 7.797], [9.397, 9.908, 2.733], [6.387, 3.041, 2.65], [6.111, 8.54, 5.22], [10.118, 1.126, 10.58]], "O": [[10.387, 7.237, 10.084], [8.964, 9.493, 0.092], [4.812, 6.378, 0.07], [9.391, 9.288, 8.458], [1.358, 9.145, 8.632], [3.593, 9.938, 7.798], [7.937, 2.495, 0.201], [3.124, 4.406, 0.066], [3.815, 10.173, 1.34], [9.961, 4.313, 0.643], [0.61, 0.637, 7.714], [1.234, 4.457, 3.145], [1.893, 2.494, 1.638], [3.977, 3.385, 2.67], [9.416, 7.639, 6.627], [7.035, 0.205, 10.311], [6.979, 10.454, 7.667], [0.998, 3.252, 10.054], [6.286, 3.01, 5.965], [0.148, 6.435, 4.3], [4.771, 2.248, 0.341], [2.266, 0.832, 10.153], [8.463, 7.675, 4.254], [5.159, 5.62, 2.726], [6.791, 5.479, 7.321], [0.969, 8.445, 3.056], [1.064, 8.102, 6.306], [3.483, 7.888, 2.624], [7.359, 7.29, 10.08], [5.462, 0.558, 5.899], [0.232, 10.248, 5.227], [2.921, 8.096, 10.652], [3.2, 6.316, 4.868], [3.743, 0.87, 3.516], [0.515, 2.471, 4.77], [1.601, 6.2, 1.164], [4.015, 6.076, 8.263], [5.196, 9.234, 10.023], [0.862, 9.808, 0.376], [1.191, 0.491, 3.043], [9.167, 7.0, 1.693], [8.658, 4.796, 9.116], [5.831, 4.148, 9.825], [2.513, 1.156, 5.96], [4.665, 1.691, 8.61], [7.305, 5.162, 1.113], [9.007, 5.259, 5.9], [8.859, 4.759, 3.325], [10.218, 3.258, 7.791], [9.535, 1.815, 2.409], [8.33, 10.696, 5.102], [6.429, 5.92, 4.698], [6.451, 7.992, 7.802], [3.234, 9.37, 5.011], [8.92, 2.372, 5.444], [0.986, 4.598, 6.142], [1.483, 6.137, 8.395]], "Sc": [[0.871, 0.931, 1.027], [5.93, 6.097, 9.024], [8.308, 3.414, 1.969]], "Zr": [[7.448, 9.27, 9.334], [9.739, 2.98, 9.755], [7.494, 7.04, 6.167], [10.696, 10.45, 9.365], [4.215, 2.121, 6.585], [3.18, 9.875, 9.841], [8.413, 0.421, 1.045], [10.376, 8.319, 4.854], [5.208, 4.38, 1.027], [10.356, 4.454, 4.647], [1.859, 6.506, 3.218], [9.971, 0.843, 4.168], [8.856, 6.066, 10.676], [3.093, 2.639, 9.761], [2.817, 6.265, 9.964], [2.419, 2.464, 3.7], [4.874, 7.352, 4.094], [2.775, 5.176, 6.718], [5.411, 4.036, 4.183], [0.99, 2.525, 6.883], [7.391, 9.54, 3.602], [4.873, 8.27, 0.97], [5.372, 9.563, 6.819], [10.347, 8.625, 1.392], [0.042, 7.569, 8.082], [7.539, 6.332, 2.814], [1.838, 10.014, 6.589], [2.683, 9.905, 3.15], [8.171, 3.988, 7.188], [5.142, 1.364, 2.14], [6.45, 2.082, 9.622]]}}, "run_times": ["melt and quench on the learned potential PET-MAD-S 1.6 (with VASP's single points, to correct its pressure), 6 runs (97 to 102 atoms): 4,381 to 8,682 s each on 4 vCPUs (AMD EPYC).", "r²SCAN+rVV10 relaxation in VASP, 5 runs (97 to 102 atoms): 231 to 1,693 s each on 16 vCPUs (AMD EPYC, Intel Xeon).", "r²SCAN response to a field in VASP, 4 runs (97 to 102 atoms): 1,131 to 2,699 s each on 16 vCPUs (AMD EPYC, Intel Xeon).", "r²SCAN+rVV10 force constants in VASP, 4 runs (97 to 102 atoms): 426 to 1,169 s each on 16 vCPUs (AMD EPYC, Intel Xeon).", "r²SCAN+rVV10 elastic constants in VASP, 5 runs (97 to 102 atoms): 437 to 1,075 s each on 16 vCPUs (AMD EPYC, Intel Xeon).", "HSE06 levels in VASP, 4 runs (97 to 102 atoms): 166 to 387 s each on 16 vCPUs (AMD EPYC, Intel Xeon).", "r²SCAN optical spectrum in VASP, 4 runs (97 to 102 atoms): 644 to 916 s each on 16 vCPUs (AMD EPYC, Intel Xeon)."]}